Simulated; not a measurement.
{"material": "amorphous La₀.₆Al₀.₄O₁.₅ on monolayer MoS₂", "family": "amorphous insulators on monolayer channels", "design": {"channel": "MoS2", "host": "La", "guest": "Al", "share": 0.4, "nitrogen": 0}, "what": "one periodic stack of amorphous La₀.₆Al₀.₄O₁.₅ and monolayer MoS₂, with two interfaces", "formula": "Al18La26Mo12H8O70S24", "method": "A stack is periodic, with one perfect trigonal prismatic sheet of 12 formula units between the two faces of a film of the insulator. The film was melted and quenched alone by the learned potential PET-MAD, with every mass set to 25 u, and four hydrogens on each face, which extra anions balance (two H₂O in an oxide). Restraints kept it within 21 Å, the anions apart, and each hydrogen on an anion near its face. That potential, with D3's dispersion, laid the sheet on the film and set the stack's height. Then r²SCAN+rVV10 relaxed its atoms for up to about eight steps at Γ, and r²SCAN at one other k-point lined up the sheet and the film's middle by the potentials at their atoms. The insulator's edges are medians over 6 cells of the glass alone, which PET-MAD quenched and r²SCAN relaxed. They are from PBE0 with 1/ε∞ of exact exchange, in one snapshot of PET-MAD's zero-point and 300 K vibrations. The sheet is cut from the 2H crystal, as r²SCAN+rVV10 relaxes that. Its edges are the free sheet's in HSE06, each moved as spin–orbit coupling moves r²SCAN's. The code is our DFT code, but for the crystal, the spin–orbit shifts and the glass's ε∞, which are VASP's.", "check_against_measurements": {"summary": "This method failed its check, against 20 barriers for holes by photoemission on MoS₂ and WS₂ of one or more layers. A change of insulator was 1.31 eV off (root mean square), where 0.5 was allowed and predicting no change gives 1.28. The values were 1.0 eV off, and the worst, one each of TiO₂ and ZnO, 2.5 eV. Three changes of channel on silica were 0.95 eV off, against 0.57. Six conduction edges by internal photoemission were from 0.4 eV too low to 1.4 eV too high. These figures are from before hydrogen was tethered to the anions in the melt. The channel's gap, which the barrier for electrons subtracts, is unchecked, as are the density, the permittivity and the bonds.", "properties": {}}, "caveats": ["The barriers rest on the dipoles of the film's faces, which the potential and the assumed amount of hydrogen set, and the standard errors leave that out. The potential feels no long-range field, and nothing keeps a film unpolarised. So a stack's barriers are for the film's middle, between faces whose own can differ by 2 eV. An insulator that is grown on a sheet may meet it quite differently, and its screening of the sheet's gap isn't included.", "A stack has a gap if r²SCAN gives it over 0.3 eV at its one k-point. The others are averaged in, and the mean is unsound if they are the majority.", "By our own rule, a cell is partly crystallised if its cations' strongest Bragg peak is over half a perfect crystal's. Glassy ones have 0.15 to 0.4 of it, and some lie between.", "The hybrid's gaps of these glasses can miss those of real films by about 2 eV either way. Silica's is 9.9 eV against a measured 8.9 (Afanas'ev and Stesmans, 2000).", "The quick quench leaves defects in some films, such as molecules of water, or silicon with under four anions."], "this_stack": {"electron_barrier_ev": 3.28, "hole_barrier_ev": 0.598, "r2scan_gap_at_one_k_point_ev": 1.094}, "mean_of_all_stacks": {"electron_barrier_ev": 3.421, "hole_barrier_ev": 0.458, "percent_with_a_gap": 100.0}, "partly_crystallised": false, "strongest_bragg_peak_of_the_cations": 0.255, "closest_pair_across_without_hydrogen": {"atoms": "S–O", "angstrom": 2.71}, "hydrogens_on_no_anion": 0, "oxygens_with_two_or_more_hydrogens": 0, "quench_ps": 15.3, "structure_from_learned_potential": {"lattice_angstrom": [[11.0, 0.0, 0.0], [-5.5, 9.526, 0.0], [0.0, 0.0, 25.628]], "sites_fractional": [["Mo", 0.1641, 0.6557, 0.065], ["S", 0.8308, 0.321, 0.0047], ["S", 0.8296, 0.3212, 0.1255], ["Mo", 0.3308, 0.9882, 0.0641], ["S", 0.9985, 0.655, 0.0043], ["S", 0.9975, 0.6564, 0.1255], ["Mo", 0.1636, 0.1542, 0.0641], ["S", 0.8309, 0.8233, 0.0036], ["S", 0.8305, 0.8228, 0.1252], ["Mo", 0.3303, 0.4892, 0.0643], ["S", 0.9974, 0.1555, 0.0037], ["S", 0.9973, 0.1536, 0.1248], ["Mo", 0.4968, 0.8225, 0.0643], ["S", 0.1627, 0.4896, 0.0046], ["S", 0.1648, 0.4895, 0.1252], ["Mo", 0.4976, 0.3217, 0.0647], ["S", 0.1638, 0.9879, 0.0033], ["S", 0.1639, 0.9878, 0.1245], ["Mo", 0.6646, 0.6571, 0.0641], ["S", 0.3313, 0.3217, 0.0042], ["S", 0.3302, 0.3221, 0.1247], ["Mo", 0.8309, 0.9891, 0.0644], ["S", 0.4972, 0.6559, 0.0032], ["S", 0.4978, 0.6565, 0.1248], ["Mo", 0.6632, 0.1549, 0.0646], ["S", 0.3297, 0.8209, 0.0034], ["S", 0.3306, 0.8224, 0.1252], ["Mo", 0.8312, 0.4892, 0.0651], ["S", 0.4982, 0.1561, 0.0037], ["S", 0.4977, 0.1554, 0.125], ["Mo", 0.9969, 0.8218, 0.0641], ["S", 0.6642, 0.4893, 0.0042], ["S", 0.664, 0.4906, 0.1253], ["Mo", 0.9978, 0.3217, 0.0649], ["S", 0.6644, 0.9897, 0.004], ["S", 0.6645, 0.9897, 0.125], ["Al", 0.8357, 0.2732, 0.5921], ["Al", 0.6352, 0.2501, 0.5099], ["O", 0.2243, 0.5417, 0.4658], ["O", 0.823, 0.7435, 0.7232], ["O", 0.8552, 0.7774, 0.3596], ["O", 0.8169, 0.8544, 0.4654], ["O", 0.3919, 0.4093, 0.8109], ["O", 0.1494, 0.6763, 0.7095], ["O", 0.7838, 0.9474, 0.2727], ["La", 0.0431, 0.5853, 0.6363], ["O", 0.61, 0.3615, 0.8427], ["O", 0.8772, 0.0217, 0.723], ["O", 0.2783, 0.7889, 0.5974], ["La", 0.5673, 0.9533, 0.6076], ["O", 0.5469, 0.7504, 0.3376], ["La", 0.3642, 0.7999, 0.3051], ["O", 0.7592, 0.4229, 0.4869], ["O", 0.5782, 0.3732, 0.363], ["O", 0.2115, 0.9616, 0.5448], ["La", 0.7659, 0.1519, 0.2505], ["La", 0.038, 0.9449, 0.7013], ["O", 0.5526, 0.2899, 0.5616], ["La", 0.2529, 0.7843, 0.5062], ["O", 0.8045, 0.0003, 0.3832], ["O", 0.0129, 0.616, 0.531], ["O", 0.8023, 0.4177, 0.5952], ["O", 0.885, 0.5716, 0.8108], ["O", 0.7582, 0.6468, 0.5473], ["O", 0.8751, 0.6897, 0.9046], ["O", 0.5512, 0.2306, 0.6704], ["La", 0.6512, 0.8187, 0.734], ["O", 0.5371, 0.923, 0.6937], ["O", 0.6049, 0.4602, 0.7442], ["O", 0.2323, 0.4224, 0.8992], ["Al", 0.3711, 0.1833, 0.6736], ["O", 0.3433, 0.0315, 0.3194], ["O", 0.8551, 0.4874, 0.7015], ["La", 0.9111, 0.7904, 0.8291], ["La", 0.7918, 0.7268, 0.2695], ["O", 0.8158, 0.536, 0.3059], ["O", 0.7269, 0.1747, 0.5397], ["O", 0.5712, 0.5144, 0.276], ["La", 0.5281, 0.1457, 0.3846], ["O", 0.2826, 0.0027, 0.6616], ["O", 0.2207, 0.5252, 0.3507], ["La", 0.2946, 0.1442, 0.8156], ["Al", 0.8656, 0.1915, 0.3818], ["O", 0.0211, 0.4632, 0.8676], ["La", 0.4221, 0.4849, 0.3493], ["La", 0.9162, 0.8928, 0.5556], ["O", 0.0863, 0.3293, 0.6899], ["O", 0.452, 0.0841, 0.785], ["O", 0.0881, 0.1391, 0.5116], ["O", 0.9314, 0.2734, 0.322], ["Al", 0.1109, 0.1805, 0.4447], ["La", 0.3378, 0.8643, 0.7448], ["O", 0.6225, 0.0344, 0.3313], ["Al", 0.9079, 0.1897, 0.7054], ["O", 0.4779, 0.8295, 0.5189], ["La", 0.3325, 0.1987, 0.5246], ["Al", 0.6886, 0.919, 0.3296], ["Al", 0.8314, 0.5431, 0.5405], ["O", 0.0094, 0.3708, 0.5719], ["O", 0.3346, 0.7887, 0.4046], ["O", 0.4701, 0.9625, 0.2402], ["La", 0.028, 0.501, 0.7733], ["La", 0.1516, 0.0773, 0.3082], ["O", 0.0243, 0.7907, 0.6248], ["La", 0.9696, 0.3917, 0.4819], ["O", 0.0158, 0.3021, 0.234], ["O", 0.0659, 0.041, 0.8567], ["La", 0.5512, 0.6075, 0.594], ["La", 0.1423, 0.2761, 0.604], ["Al", 0.5782, 0.4828, 0.8098], ["O", 0.763, 0.2495, 0.4136], ["Al", 0.6291, 0.3606, 0.6228], ["Al", 0.2019, 0.6087, 0.4046], ["O", 0.2137, 0.3055, 0.3072], ["O", 0.2003, 0.5682, 0.2602], ["O", 0.4843, 0.1424, 0.4733], ["O", 0.6634, 0.5239, 0.6441], ["O", 0.6342, 0.6621, 0.8217], ["O", 0.0306, 0.5772, 0.4148], ["O", 0.4852, 0.6341, 0.6779], ["O", 0.4911, 0.587, 0.4378], ["Al", 0.6394, 0.4084, 0.2963], ["Al", 0.4385, 0.0955, 0.2587], ["O", 0.2898, 0.3116, 0.4399], ["La", 0.5863, 0.8182, 0.4491], ["O", 0.8083, 0.1729, 0.6466], ["O", 0.6046, 0.2481, 0.2692], ["O", 0.0349, 0.8764, 0.2526], ["Al", 0.7525, 0.5683, 0.7051], ["Al", 0.1116, 0.393, 0.2967], ["O", 0.5084, 0.8484, 0.8096], ["O", 0.6985, 0.8527, 0.5938], ["Al", 0.8972, 0.9111, 0.4055], ["O", 0.1426, 0.9136, 0.7801], ["O", 0.2797, 0.1963, 0.728], ["La", 0.8212, 0.4754, 0.8932], ["O", 0.3585, 0.2964, 0.6279], ["O", 0.0762, 0.0399, 0.4018], ["O", 0.3172, 0.1407, 0.2332], ["O", 0.8589, 0.2581, 0.7582], ["O", 0.0065, 0.2483, 0.4254], ["Al", 0.2026, 0.8956, 0.6083], ["La", 0.8193, 0.5531, 0.3955], ["La", 0.6581, 0.2685, 0.7567], ["La", 0.3301, 0.4408, 0.7248], ["O", 0.2825, 0.5851, 0.781], ["Al", 0.34, 0.4735, 0.4734], ["La", 0.398, 0.607, 0.8539], ["O", 0.3516, 0.4376, 0.5384], ["O", 0.0372, 0.0533, 0.6212], ["H", 0.0638, 0.3276, 0.201], ["H", 0.0827, 0.8911, 0.2195], ["H", 0.3356, 0.2069, 0.2055], ["H", 0.1758, 0.5616, 0.2238], ["H", 0.0396, 0.0924, 0.88], ["H", 0.2155, 0.3545, 0.9256], ["H", 0.0813, 0.4308, 0.8835], ["H", 0.5539, 0.9419, 0.8238]]}, "structure_after_r2scan": {"lattice_angstrom": [[11.0, 0.0, 0.0], [-5.5, 9.526, 0.0], [0.0, 0.0, 25.628]], "sites_fractional": [["Mo", 0.1575, 0.6368, 0.0658], ["S", 0.825, 0.3027, 0.0046], ["S", 0.8244, 0.3031, 0.1262], ["Mo", 0.3247, 0.9697, 0.0649], ["S", 0.9922, 0.6371, 0.004], ["S", 0.9904, 0.6374, 0.1264], ["Mo", 0.1582, 0.1361, 0.0644], ["S", 0.8255, 0.8037, 0.0027], ["S", 0.8238, 0.8021, 0.1259], ["Mo", 0.3246, 0.4708, 0.0642], ["S", 0.9912, 0.1368, 0.0037], ["S", 0.992, 0.1349, 0.1255], ["Mo", 0.4912, 0.8036, 0.0652], ["S", 0.1566, 0.4708, 0.0045], ["S", 0.1597, 0.4709, 0.1258], ["Mo", 0.4916, 0.3032, 0.0646], ["S", 0.1578, 0.969, 0.0034], ["S", 0.1575, 0.9694, 0.1251], ["Mo", 0.6587, 0.6378, 0.064], ["S", 0.3249, 0.3037, 0.0035], ["S", 0.3246, 0.3043, 0.1248], ["Mo", 0.8244, 0.9691, 0.065], ["S", 0.4906, 0.6376, 0.0033], ["S", 0.4917, 0.6366, 0.1255], ["Mo", 0.657, 0.1362, 0.0651], ["S", 0.3241, 0.8025, 0.0041], ["S", 0.3249, 0.8038, 0.1264], ["Mo", 0.825, 0.4708, 0.0651], ["S", 0.4911, 0.1361, 0.0036], ["S", 0.4909, 0.137, 0.1258], ["Mo", 0.9903, 0.8028, 0.0643], ["S", 0.6585, 0.4705, 0.0035], ["S", 0.6579, 0.4711, 0.1256], ["Mo", 0.9922, 0.3036, 0.0654], ["S", 0.6577, 0.9697, 0.0041], ["S", 0.6585, 0.9703, 0.1263], ["Al", 0.8365, 0.2808, 0.5925], ["Al", 0.6337, 0.2596, 0.5113], ["O", 0.2243, 0.5477, 0.4643], ["O", 0.8285, 0.7477, 0.7289], ["O", 0.8522, 0.7812, 0.3595], ["O", 0.8196, 0.8672, 0.4648], ["O", 0.3937, 0.4113, 0.8146], ["O", 0.1483, 0.6823, 0.7108], ["O", 0.7833, 0.9556, 0.2707], ["La", 0.0444, 0.5922, 0.6368], ["O", 0.616, 0.3635, 0.845], ["O", 0.8842, 0.0299, 0.7219], ["O", 0.277, 0.7944, 0.5967], ["La", 0.5676, 0.9602, 0.6077], ["O", 0.5485, 0.7526, 0.3328], ["La", 0.3631, 0.8011, 0.3034], ["O", 0.7594, 0.4294, 0.4865], ["O", 0.5729, 0.3719, 0.3595], ["O", 0.2093, 0.9664, 0.543], ["La", 0.7667, 0.158, 0.2502], ["La", 0.0428, 0.9489, 0.7012], ["O", 0.5519, 0.3019, 0.5625], ["La", 0.2506, 0.7879, 0.5054], ["O", 0.8029, 0.007, 0.3809], ["O", 0.0128, 0.6222, 0.5297], ["O", 0.8036, 0.4257, 0.5949], ["O", 0.8942, 0.5788, 0.8148], ["O", 0.7586, 0.6538, 0.5468], ["O", 0.8746, 0.6881, 0.9107], ["O", 0.5527, 0.2376, 0.6698], ["La", 0.6583, 0.8289, 0.7336], ["O", 0.5418, 0.9348, 0.6948], ["O", 0.6062, 0.4621, 0.7466], ["O", 0.2589, 0.4445, 0.9118], ["Al", 0.3729, 0.1923, 0.6733], ["O", 0.3416, 0.035, 0.3169], ["O", 0.8564, 0.4898, 0.704], ["La", 0.9167, 0.7948, 0.8316], ["La", 0.7869, 0.7299, 0.2711], ["O", 0.8134, 0.5375, 0.3036], ["O", 0.726, 0.1836, 0.5403], ["O", 0.5693, 0.516, 0.2727], ["La", 0.5249, 0.1465, 0.3849], ["O", 0.286, 0.0134, 0.6587], ["O", 0.2206, 0.5295, 0.3486], ["La", 0.2959, 0.1433, 0.8172], ["Al", 0.8668, 0.199, 0.3803], ["O", 0.0327, 0.4662, 0.8703], ["La", 0.4234, 0.4899, 0.3486], ["La", 0.9176, 0.9014, 0.5556], ["O", 0.0896, 0.3408, 0.6905], ["O", 0.4535, 0.0821, 0.7887], ["O", 0.0884, 0.1488, 0.5101], ["O", 0.9315, 0.2803, 0.3201], ["Al", 0.1111, 0.188, 0.4431], ["La", 0.3418, 0.8645, 0.7463], ["O", 0.6166, 0.0359, 0.328], ["Al", 0.9126, 0.1975, 0.7051], ["O", 0.4788, 0.8386, 0.5176], ["La", 0.3306, 0.2052, 0.5238], ["Al", 0.6865, 0.9241, 0.3277], ["Al", 0.8324, 0.5509, 0.5401], ["O", 0.01, 0.3779, 0.5716], ["O", 0.335, 0.794, 0.4006], ["O", 0.4622, 0.9632, 0.2354], ["La", 0.0332, 0.5023, 0.7732], ["La", 0.1499, 0.0813, 0.3065], ["O", 0.0248, 0.7967, 0.6246], ["La", 0.9691, 0.3974, 0.482], ["O", 0.0183, 0.3016, 0.2323], ["O", 0.0766, 0.0399, 0.8678], ["La", 0.5526, 0.6111, 0.5949], ["La", 0.1451, 0.2861, 0.604], ["Al", 0.58, 0.4824, 0.8125], ["O", 0.7618, 0.2568, 0.41], ["Al", 0.6324, 0.3712, 0.6237], ["Al", 0.2026, 0.6134, 0.4028], ["O", 0.2152, 0.3105, 0.3049], ["O", 0.1937, 0.5697, 0.258], ["O", 0.4854, 0.1531, 0.4732], ["O", 0.6716, 0.535, 0.6463], ["O", 0.6384, 0.6616, 0.8254], ["O", 0.032, 0.5837, 0.4134], ["O", 0.4912, 0.6425, 0.6795], ["O", 0.4901, 0.5937, 0.4357], ["Al", 0.6371, 0.41, 0.2935], ["Al", 0.4359, 0.0978, 0.2564], ["O", 0.2903, 0.3189, 0.4383], ["La", 0.5887, 0.8259, 0.4492], ["O", 0.8114, 0.1813, 0.6469], ["O", 0.603, 0.2519, 0.2641], ["O", 0.0288, 0.8828, 0.2491], ["Al", 0.7556, 0.5731, 0.7083], ["Al", 0.1124, 0.3973, 0.2952], ["O", 0.5212, 0.8578, 0.8105], ["O", 0.698, 0.8586, 0.5946], ["Al", 0.8961, 0.9183, 0.4043], ["O", 0.1403, 0.9183, 0.7826], ["O", 0.2837, 0.1981, 0.7297], ["La", 0.8271, 0.4751, 0.8931], ["O", 0.3651, 0.3187, 0.6329], ["O", 0.0749, 0.0471, 0.3995], ["O", 0.3163, 0.1448, 0.229], ["O", 0.8614, 0.2602, 0.7593], ["O", 0.0066, 0.2558, 0.4236], ["Al", 0.2024, 0.9023, 0.6068], ["La", 0.8189, 0.5521, 0.3938], ["La", 0.6575, 0.2657, 0.7555], ["La", 0.3375, 0.4447, 0.7253], ["O", 0.2893, 0.5939, 0.7812], ["Al", 0.3409, 0.4804, 0.4724], ["La", 0.4101, 0.618, 0.8535], ["O", 0.3529, 0.4451, 0.5376], ["O", 0.0457, 0.0634, 0.6204], ["H", 0.0734, 0.3236, 0.201], ["H", 0.0826, 0.899, 0.2174], ["H", 0.3498, 0.2348, 0.2127], ["H", 0.1633, 0.5615, 0.2223], ["H", 0.0411, 0.0804, 0.8925], ["H", 0.2297, 0.3461, 0.9103], ["H", 0.0971, 0.4421, 0.8874], ["H", 0.5532, 0.9528, 0.822]]}, "definitions": "The barrier for holes is the channel's valence edge less the insulator's, and that for electrons is the insulator's conduction edge less the channel's. By our own rule, the glass's valence edge passes over one filled level for every 20 anions, which in oxides usually puts it 0.2 to 0.7 eV under the highest, and with nitrogen can put it further. Its conduction edge passes over up to as many empty levels that are spread over fewer than ten atoms.", "run_times": ["r²SCAN and HSE06 on the channel in our DFT code, 2 runs (3 to 12 atoms): 8 to 30 s each on 16 vCPUs (AMD EPYC, Intel Xeon).", "melt, quench and vibrations of the glass with PET-MAD, 6 runs (100 atoms): 806 to 864 s each on 4 vCPUs (Intel Xeon).", "r²SCAN relaxation of the glass in our DFT code, 6 runs (100 atoms): 93 to 363 s each on 16 vCPUs (AMD EPYC, Intel Xeon).", "levels of the glass in our DFT code, once with HSE06 and twice with dielectric-dependent PBE0, 6 runs (100 atoms): 216 to 385 s each on 16 vCPUs (AMD EPYC).", "melt and quench of the film with PET-MAD, 16 runs (122 atoms): 1,519 to 2,433 s each on 4 vCPUs (AMD EPYC).", "relaxation of the sheet on the film with PET-MAD and D3, 16 runs (158 atoms): 473 to 673 s each on 4 vCPUs (AMD EPYC).", "r²SCAN+rVV10 relaxation of the stack in our DFT code, 16 runs (158 atoms): 81 to 330 s each on 16 vCPUs (AMD EPYC, Intel Xeon)."]}